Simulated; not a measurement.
{"formula": "MgMn(CO3)2", "space_group": "R-3", "property": "surface energy and band edges", "of": {"face": "(1 0 -1 1)", "termination": "half a plane of MgO2, with CO at 0.97 Å beneath it as cut"}, "method": {"name": "r²SCAN+U (U = 1.7 eV on Mn) on a slab, with HSE06 for the band edges that are marked so", "program": "dft", "known_error": "Magnets with a gap are untested, and on ten faces of other crystals ionisation energies were on average 0.8 eV too low in r²SCAN and 0.4 eV off in HSE06, and up to 1.7 and 1.1 too low. No slab in those tests had a U."}, "notes": ["The slab was started in the crystal's magnetic order, and no other was tried at the face.", "The band edges are the crystal's own, and leave out the face's states in the gap.", "The moments are sizes, for each element's outermost atoms, however deep those lie. Each is within a sphere whose radius is about 0.4 of its atom's shortest bond, so a change in that bond at the face changes the value by that alone.", "The cut leaves half of one plane on each side, and a face that ends in a whole plane can have very different values.", "The cut breaks 8.1 Mg–O (2.09 Å), 4.0 C–O (1.29 Å) and 4.0 Mn–O (2.21 Å) bonds per nm², for the two new faces together.", "With a U, the d or f electrons at a face may have several states, and no other was sought.", "The slab is bare and stoichiometric. A learned potential (PET-OMat) chose its cut and starting positions, from which r²SCAN+U relaxed it, with its middle held. A reconstruction may have been missed.", "The remaining notes are on the crystal's structure and ground state.", "In our tests on oxides of divalent Mn or Ni, the gap in r²SCAN with a U was mostly too narrow, by up to 1.8 eV.", "r²SCAN+U can choose the wrong magnetic order, or give one to a crystal that really has none."], "caution": "Some of these results are doubtful; see the notes after them.", "values": {"surface_energy_J_per_m2": 0.91, "ionisation_energy_eV": 6.11, "electron_affinity_eV": 1.6, "ionisation_energy_hse06_eV": 6.88, "electron_affinity_hse06_eV": 1.23, "gap_at_face_eV": 4.09, "filled_surface_states_above_valence_top_eV": 0.42, "tensile_surface_stress_averaged_over_directions_N_per_m": 0.0, "outer_atoms_move_out_from_slab_middle_A": {"O": {"least": -0.29, "greatest": -0.05}, "Mg": -0.34}, "moment_within_spheres_of_topmost_atoms_μB": {"Mn": 4.18}, "their_moment_within_spheres_in_the_crystal_μB": {"Mn": 4.32}}, "structure": {"cell": {"a": 4.71, "c": 15.28}, "sites": [["Mg", "3a", 0, 0, 0], ["Mn", "3b", 0, 0, 0.5], ["C", "6c", 0, 0, 0.2529], ["O", "18f", 0.0135, 0.2793, 0.7474]], "relaxed_in": "r²SCAN+U (U = 1.7 eV on Mn)", "starting_structure": "a calculated one from the Materials Project", "slab": {"atoms": 120, "thickness_A": 23.6, "surface_cell": {"a": 4.71, "b": 10.54, "gamma": 90.0}}}, "ground_state": {"method": "r²SCAN+U", "program": "dft", "energy_above_hull_meV_per_atom": 0, "magnetic_order": "antiferromagnetic"}, "notes_on_the_results": {"notes": ["Relaxing forms new C–O bonds of 1.32 Å in place of severed ones.", "It moves O atoms by up to 1.1 Å, so the values are of a face that has rearranged, and may no longer end as it was cut."]}, "run_times": {"this_property": ["The learned potential PET-OMat, first guess at the structure, which DFT may not use (20 atoms): 7 s on 4 vCPUs (Intel Xeon).", "The learned potential PET-OMat, screening and relaxations of candidate slabs, 4 runs: from 77 s (at most 96 atoms, 1 face) to 8.5 min (at most 200 atoms, 5 faces) on 16 vCPUs (AMD EPYC), summing to 18 min.", "r²SCAN+U relaxation in a fixed cell, 8 runs (spin-polarised, cell with vacuum): from 37 s (80 atoms, 4 k-points, 4 steps) to 4.2 min (120 atoms, 8 k-points, 6 steps) on 16 vCPUs (Intel Xeon), summing to 15 min.", "r²SCAN+U single point, 15 runs (spin-polarised): from 6 s (20 atoms, 81 k-points) to 1.9 min (100 atoms, 12 k-points, cell with vacuum) on 16 vCPUs, summing to 13 min.", "r²SCAN+U single point with band energies, 5 runs (spin-polarised): from 10 s (20 atoms, 48 k-points, bands at 1 k-point) to 6.9 min (100 atoms, 12 k-points, bands at 22 k-points, cell with vacuum) on 16 vCPUs (Intel Xeon), summing to 21 min.", "r²SCAN+U single point with band energies (20 atoms, 30 k-points, bands at 1 k-point, spin-polarised): 15 s on 4 vCPUs (Intel Xeon).", "HSE06 single point with band energies (20 atoms, 30 k-points, bands at 5 k-points, spin-polarised): 39 s on 16 vCPUs (Intel Xeon).", "HSE06 single point, 4 runs (spin-polarised, cell with vacuum): from 2.6 min (80 atoms, 4 k-points) to 6.5 min (80 atoms, 6 k-points) on 16 vCPUs (Intel Xeon), summing to 18 min.", "Together these used 23 vCPU-hours.", "These runs were for 4 cuts of its faces together."]}}